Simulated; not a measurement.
{"title": "Ligand exchange on a hydrogen-ended face, on Si(100)-(2×1), with one H on each dimer atom: AlCl₃ monomer binds at Si–H and loses Cl as HCl", "sort": "ligand exchange on a hydrogen-ended face", "process": "Steps of this sort occur in a precursor's half-cycle of atomic layer deposition. These molecules and this surface are one of many combinations that were calculated for comparison, and need not be a working process.", "equation": "Si–H* + AlCl₃ → Si–AlCl₂* + HCl", "notation": "A star marks what is bound to the surface. AlCl₃ arrives as a monomer. Such compounds can form dimers or chains, and the energies leave out what it takes to part those.", "surface": "Si(100)-(2×1), with one H on each dimer atom", "molecules": ["AlCl₃, aluminium trichloride", "HCl, hydrogen chloride"], "series": [{"series": "on several surfaces: AlCl₃ monomer binds at X–H and loses Cl as HCl", "what_changes": "the surface", "here": "Si(100)-(2×1), with one H on each dimer atom"}, {"series": "on Si(100)-(2×1), with one H on each dimer atom: MCl₃ binds at Si–H and loses Cl as HCl", "what_changes": "the central atom M", "here": "Al (monomer)"}, {"series": "on Si(100)-(2×1), with one H on each dimer atom: AlL₃ binds at Si–H and loses L as HL", "what_changes": "the ligand L", "here": "Cl (monomer)"}, {"series": "on Si(100)-(2×1), with one H on each dimer atom: a precursor of Al binds at Si–H and loses Cl as HCl", "what_changes": "the rest of the precursor", "here": "AlCl₃ monomer"}], "method": {"slab": "The slab was cut from the bulk crystal, with 7 atomic layers and an H-capped back. The lowest 2 layers and their H are held. The cell has r²SCAN+rVV10's own lattice constants. This is the flat monohydride, whereas a wafer that was last cleaned in HF is rougher and richer in H. For this record DFT relaxed all but the 32 held atoms of the slab's 80 (Si₅₆H₂₄), in a periodic cell of 10.87 by 10.87 Å at 90° (1.18 nm²) that is 25 Å high.", "dft": "Plane-wave PAW DFT in our DFT code, with a cutoff of 510 eV (around which the plane waves fade out), a 2×2 mesh of k-points shifted from Γ by 0.5 and 0.5 of a step, Gaussian smearing of 0.01 eV and a dipole correction. Each gas is one molecule in a box, at the same cutoff. Structures were converged on r²SCAN+rVV10's own forces, to 0.03 eV/Å unless a doubt says otherwise, by our optimiser, in which a learned potential only chooses the next point. Each energy is then a single point with a search for lower electronic states, magnetic ones included. The values in HSE06-D3(BJ), rev-vdW-DF2, RPBE and ωB97M-V are such single points on r²SCAN+rVV10's structures, and not those methods' own minima or saddles. RPBE has no dispersion term, so can put a state that dispersion binds, as it does a large adsorbed molecule, far too high.", "search": "Paths were searched with the potential PET-MAD (PET-MAD-S 1.6, learned from r²SCAN without spin), with D3(BJ) added. From 2 choices of reacting atoms it relaxed 190 poses with the bonds half made, tried to climb from 2 of them to saddles, and drove the bonds from 20 other starts, and found 22 paths, repeats included. A second learned potential made 119 further searches for saddles and relaxed 200 poses of the adsorbed gas. The path that is given began as the second potential's proposal. 8 of the lowest paths were then tried in DFT. The record gives one that runs downhill from the gas if there is one, and otherwise the lowest, preferring those without side reactions. Each saddle has a negative curvature in DFT, and was followed down on both sides. A lower path, or another reaction altogether, may exist. Any barrier between the gas and the path's start wasn't searched for in DFT.", "clusters": "A value “on a cluster” is the slab's in ωB97M-V, plus the named method's less ωB97M-V's on H10AlCl3Si4, which is cut from each structure around the reacting atoms, with H on its 8 cut bonds. A gas is its own cluster. Those runs are our DFT code's, all-electron and scalar-relativistic, with the functionals in x2c-TZVPPall with added diffuse functions, and with no counterpoise correction. CCSD(T) is on restricted Hartree–Fock orbitals, with a frozen core and frozen natural orbitals, in x2c-TZVPPall, and MP2 adds the step to x2c-QZVPPall with diffuse functions, without extrapolating. Whatever the cluster leaves out, such as most of a molecule's binding by dispersion, stays the hybrid's. As a test of the cut, the change from r²SCAN+rVV10 to ωB97M-V in the barrier differs by 0.01 eV between cluster and slab, or 1% of that value.", "zero_point_terms": "They are harmonic, from the vibrations of 10 atoms at and around the reacting bonds, with all the others held. Each is for r²SCAN+rVV10's own states, and needn't suit a method whose value is between others.", "warnings": "The optimiser's points go through the program's interface for dynamics, which can warn of a trajectory's energy whenever the search jumps to an unrelated structure. A real change of electronic state at a given structure shows against its single point, and is then listed as a doubt."}, "known_errors": ["This sort of step hasn't been checked against measurements. Where 17 of our saddles' energies from the gas were set against experiments, mostly for small molecules on silicon and metals, r²SCAN+rVV10 was off by 0.38 eV on average (70% of their mean size), and too low in 16. On the same structures the error was 0.30 eV (55%) in rev-vdW-DF2, 0.28 eV (51%) in RPBE.", "In 97 random steps of this kind, searched with one potential, a second search with twice the tries found a path more than 0.1 eV lower, or one with no barrier, in 16, where barriers averaged 0.9 eV. Three slower ones hadn't ended, and neither search can find a mechanism that wasn't among its routes.", "On our structures, mostly of non-metals, VASP's single points repeated 133 of r²SCAN+rVV10's barriers to 0.008 eV on average (1% of their mean size), and 159 reaction energies to 0.012 eV (1%). A finer k-mesh moved such values by under 0.01 eV on average (under 1%), and by 0.17 eV at most.", "Energies are electronic ones, extrapolated to no smearing, with no zero-point, thermal or entropy terms and no spin–orbit coupling. They hold for this slab and coverage, and the slab's size wasn't varied for this case."], "reacting_bonds": {"site_and_mechanism": "at a SiH bonded to three Si, with that group's own hydrogen", "bonds_to_form": ["H79–Cl82", "Al81–Si55"], "bonds_to_break": ["Si55–H79"], "bonds_free_to_break_or_stay": ["Al81–Cl82"]}, "outcome": "One saddle was found on the path. The path's largest rise is from the path's start to the products apart.", "values": [{"quantity": "barrier", "definition": "The energy of the saddle less that of the path's start.", "eV": {"r²SCAN+rVV10": 1.49, "CCSD(T) on a cluster": 1.72, "HSE06-D3(BJ)": 1.43, "rev-vdW-DF2": 1.41, "RPBE": 1.44, "ωB97M-V": 1.73}, "agreement": "The slab's 4 methods with dispersion span 0.32 eV, or 21% of r²SCAN+rVV10's value.", "zero_point_term_to_add_eV": {"r²SCAN+rVV10": -0.09}}, {"quantity": "saddle's energy from the gas", "definition": "The energy of the saddle less that of the reactants apart. It's negative where the saddle lies below the gas's level.", "eV": {"r²SCAN+rVV10": 0.77, "CCSD(T) on a cluster": 0.97, "HSE06-D3(BJ)": 0.54, "rev-vdW-DF2": 0.73, "RPBE": 1.5, "ωB97M-V": 0.96}, "agreement": "The slab's 4 methods with dispersion agree on the sign, and span 0.42 eV, or 55% of r²SCAN+rVV10's value. RPBE, without dispersion, has the same sign as r²SCAN+rVV10.", "zero_point_term_to_add_eV": {"r²SCAN+rVV10": -0.07}}, {"quantity": "reverse barrier", "definition": "The energy of the saddle less that of the path's end.", "eV": {"r²SCAN+rVV10": 0.36, "CCSD(T) on a cluster": 0.5, "HSE06-D3(BJ)": 0.41, "rev-vdW-DF2": 0.38, "RPBE": 0.41, "ωB97M-V": 0.49}, "agreement": "The slab's 4 methods with dispersion span 0.13 eV, or 36% of r²SCAN+rVV10's value.", "zero_point_term_to_add_eV": {"r²SCAN+rVV10": -0.08}}, {"quantity": "largest rise", "definition": "Each method's own largest rise from one state to a later one, between the reactants and the products, among the states that it calculated. In r²SCAN+rVV10 it's from the path's start to the products apart.", "eV": {"r²SCAN+rVV10": 1.71, "CCSD(T) on a cluster": 1.72, "HSE06-D3(BJ)": 1.61, "rev-vdW-DF2": 1.52, "RPBE": 1.5, "ωB97M-V": 1.74}, "agreement": "The slab's 4 methods with dispersion span 0.22 eV, or 13% of r²SCAN+rVV10's value.", "zero_point_term_to_add_eV": {"r²SCAN+rVV10": -0.07}}, {"quantity": "adsorption energy", "definition": "The energy of the path's start less that of the reactants apart. It's negative where the gas binds, before it reacts. Only places near the reacting sites were searched.", "eV": {"r²SCAN+rVV10": -0.72, "CCSD(T) on a cluster": -0.74, "HSE06-D3(BJ)": -0.89, "rev-vdW-DF2": -0.68, "RPBE": 0.06, "ωB97M-V": -0.77}, "agreement": "The slab's 4 methods with dispersion agree on the sign, and span 0.21 eV, or 29% of r²SCAN+rVV10's value. RPBE, without dispersion, has the opposite sign to r²SCAN+rVV10.", "zero_point_term_to_add_eV": {"r²SCAN+rVV10": 0.02}}, {"quantity": "reaction energy", "definition": "The energy of the products apart less that of the reactants apart. It's negative where the step releases energy. The surface after was relaxed from this path's end, and may not be in its lowest form.", "eV": {"r²SCAN+rVV10": 0.99, "CCSD(T) on a cluster": 0.93, "HSE06-D3(BJ)": 0.71, "rev-vdW-DF2": 0.85, "RPBE": 1.13, "ωB97M-V": 0.97}, "agreement": "The slab's 4 methods with dispersion agree on the sign, and span 0.28 eV, or 28% of r²SCAN+rVV10's value. RPBE, without dispersion, has the same sign as r²SCAN+rVV10.", "zero_point_term_to_add_eV": {"r²SCAN+rVV10": -0.04}}, {"quantity": "reaction energy before anything leaves", "definition": "The energy of the path's end less that of the reactants apart.", "eV": {"r²SCAN+rVV10": 0.41, "CCSD(T) on a cluster": 0.47, "HSE06-D3(BJ)": 0.13, "rev-vdW-DF2": 0.35, "RPBE": 1.08, "ωB97M-V": 0.47}, "agreement": "The slab's 4 methods with dispersion agree on the sign, and span 0.34 eV, or 83% of r²SCAN+rVV10's value. RPBE, without dispersion, has the same sign as r²SCAN+rVV10.", "zero_point_term_to_add_eV": {"r²SCAN+rVV10": 0.01}}, {"quantity": "desorption energy of what leaves", "definition": "The energy of the products apart less that of the path's end. It includes the surface's relaxation afterwards, and no barrier to it was searched for.", "eV": {"r²SCAN+rVV10": 0.58, "CCSD(T) on a cluster": 0.46, "HSE06-D3(BJ)": 0.59, "rev-vdW-DF2": 0.5, "RPBE": 0.04, "ωB97M-V": 0.5}, "agreement": "The slab's 4 methods with dispersion agree on the sign, and span 0.09 eV, or 16% of r²SCAN+rVV10's value. RPBE, without dispersion, has the same sign as r²SCAN+rVV10.", "zero_point_term_to_add_eV": {"r²SCAN+rVV10": -0.05}}], "rate_constants": {"about": "log₁₀ of rates in s⁻¹ over one saddle at one site, by harmonic transition-state theory. Each takes its method's energies, and r²SCAN+rVV10's quantum vibrations of the atoms that the zero-point terms cover, with those under 50 cm⁻¹ raised to that. The spread is that of the methods with dispersion. It isn't the whole error, since tunnelling, other paths, anharmonic motion and the other atoms' entropy are left out. None is given where a barrier is too low for the theory, or from a molecule that the method binds by under 3kT. They haven't been checked against measurements, and aren't rates of growth or etching.", "tables": [{"of": "From the gas over the saddle. It's for a free site and an ideal gas at 1 Torr, and holds while adsorbed molecules mostly desorb again. None is given where they would mostly fill the site. The products lie above this saddle, so the whole step can be far slower.", "rates": [{"celsius": 100, "log10_per_second": {"r²SCAN+rVV10": -8.6, "CCSD(T) on a cluster": -11.4, "HSE06-D3(BJ)": null, "rev-vdW-DF2": -8.1, "RPBE": -18.5, "ωB97M-V": -11.2}}, {"celsius": 200, "log10_per_second": {"r²SCAN+rVV10": -6.4, "CCSD(T) on a cluster": -8.6, "HSE06-D3(BJ)": -3.9, "rev-vdW-DF2": -6.0, "RPBE": -14.1, "ωB97M-V": -8.4}, "spread_in_decades": 4.7}, {"celsius": 300, "log10_per_second": {"r²SCAN+rVV10": -4.9, "CCSD(T) on a cluster": -6.7, "HSE06-D3(BJ)": -2.9, "rev-vdW-DF2": -4.6, "RPBE": -11.3, "ωB97M-V": -6.6}, "spread_in_decades": 3.8}, {"celsius": 400, "log10_per_second": {"r²SCAN+rVV10": -3.8, "CCSD(T) on a cluster": -5.3, "HSE06-D3(BJ)": -2.1, "rev-vdW-DF2": -3.5, "RPBE": -9.3, "ωB97M-V": -5.2}, "spread_in_decades": 3.2}]}, {"of": "From the path's start over the saddle. The molecule can desorb instead, so this doesn't rank gases by how readily they react. The products lie above this saddle, so the whole step can be far slower.", "rates": [{"celsius": 100, "log10_per_second": {"r²SCAN+rVV10": -6.3, "CCSD(T) on a cluster": -9.4, "HSE06-D3(BJ)": -5.5, "rev-vdW-DF2": -5.2, "RPBE": null, "ωB97M-V": -9.6}, "spread_in_decades": 4.4}, {"celsius": 200, "log10_per_second": {"r²SCAN+rVV10": -2.2, "CCSD(T) on a cluster": -4.6, "HSE06-D3(BJ)": -1.6, "rev-vdW-DF2": -1.4, "RPBE": null, "ωB97M-V": -4.8}, "spread_in_decades": 3.4}, {"celsius": 300, "log10_per_second": {"r²SCAN+rVV10": 0.4, "CCSD(T) on a cluster": -1.5, "HSE06-D3(BJ)": 1.0, "rev-vdW-DF2": 1.2, "RPBE": null, "ωB97M-V": -1.7}, "spread_in_decades": 2.9}, {"celsius": 400, "log10_per_second": {"r²SCAN+rVV10": 2.3, "CCSD(T) on a cluster": 0.6, "HSE06-D3(BJ)": 2.8, "rev-vdW-DF2": 2.9, "RPBE": null, "ωB97M-V": 0.5}, "spread_in_decades": 2.4}]}, {"of": "Backwards from the path's end over the saddle. The molecule can desorb instead, so this doesn't rank gases by how readily they react.", "rates": [{"celsius": 100, "log10_per_second": {"r²SCAN+rVV10": 8.8, "CCSD(T) on a cluster": 7.0, "HSE06-D3(BJ)": 8.2, "rev-vdW-DF2": 8.5, "RPBE": null, "ωB97M-V": 7.2}, "spread_in_decades": 1.8}, {"celsius": 200, "log10_per_second": {"r²SCAN+rVV10": 9.7, "CCSD(T) on a cluster": 8.2, "HSE06-D3(BJ)": 9.2, "rev-vdW-DF2": 9.5, "RPBE": null, "ωB97M-V": 8.4}, "spread_in_decades": 1.5}, {"celsius": 300, "log10_per_second": {"r²SCAN+rVV10": 10.3, "CCSD(T) on a cluster": 9.1, "HSE06-D3(BJ)": 9.8, "rev-vdW-DF2": 10.1, "RPBE": null, "ωB97M-V": 9.2}, "spread_in_decades": 1.2}, {"celsius": 400, "log10_per_second": {"r²SCAN+rVV10": 10.7, "CCSD(T) on a cluster": 9.7, "HSE06-D3(BJ)": 10.3, "rev-vdW-DF2": 10.5, "RPBE": null, "ωB97M-V": 9.8}, "spread_in_decades": 1.0}]}]}, "notes": ["A separate search over sites and conformers found no product of this equation alone that lies more than 0.05 eV below this path's."], "states": {"about": "All of these are r²SCAN+rVV10's, unless a key names another method. An atom's number is its place in the cell, and a bonded neighbour is any atom within about 1.3 times the sum of the covalent radii, which at a saddle can be a mere contact. Energies count from the surface before the step, with any arriving gas far away. An imaginary wavenumber is from DFT's curvature along a direction that the optimiser's model gave, so its size is a lower limit. Stiff vibrations are the harmonic ones above 1300 cm⁻¹, of the atoms around the reacting bonds alone. Bader's charges are left out where their basins were doubtful, and on a slab with covalent bonds between like atoms, where their signs can mislead. Löwdin's are on another scale, and are too positive by the electrons that their orbitals miss, as their mean shows. A slab's gap and edges are those of the whole thin slab at its k-points, surface states and underside included, so they aren't the material's own. Those points omit Γ, so they can overstate even the slab's gap, and serve only to compare states. Where a molecule has no bound empty level, its LUMO is a state of its box. The dipole is the whole cell's, and is positive where its positive end is on top.", "in_order": [{"state": "the surface before the step", "is": "a minimum", "lengths_Å": {"Si55–H79": 1.49}, "stiff_vibrations_per_cm": [2155, 2161], "bonded_neighbours_Å": {"Si55": "H79 1.49, Si42 2.36, Si47 2.36, Si54 2.41", "H79": "Si55 1.49"}, "loewdin_charges_e": {"Si55": 0.15, "H79": -0.04, "mean of all atoms": 0.04}, "gap_eV": {"r²SCAN+rVV10": 1.69, "HSE06-D3(BJ)": 2.12}, "band_edges_from_the_vacuum_eV": {"r²SCAN+rVV10": {"highest_filled": -5.24, "lowest_empty": -3.56}, "HSE06-D3(BJ)": {"highest_filled": -5.49, "lowest_empty": -3.37}}, "dipole_e_Å": 0.04}, {"state": "the arriving gas", "is": "a molecule of AlCl₃", "lengths_Å": {"Al81–Cl82": 2.07}, "bonded_neighbours_Å": {"Al81": "Cl83 2.07, Cl84 2.07, Cl82 2.07", "Cl82": "Al81 2.07"}, "loewdin_charges_e": {"Al81": 1.07, "Cl82": -0.28, "mean of all atoms": 0.06}, "homo_lumo_gap_eV": {"r²SCAN+rVV10": 6.51, "HSE06-D3(BJ)": 7.14}}, {"state": "the path's start", "is": "a minimum", "energy_eV": -0.72, "lengths_Å": {"H79–Cl82": 2.86, "Al81–Si55": 3.17, "Si55–H79": 1.54, "Al81–Cl82": 2.09}, "stiff_vibrations_per_cm": [2021, 2187], "bonded_neighbours_Å": {"Si55": "H79 1.54, Si47 2.35, Si42 2.35, Si54 2.40", "H79": "Si55 1.54, Al81 1.81", "Al81": "H79 1.81, Cl82 2.09, Cl83 2.10, Cl84 2.10", "Cl82": "Al81 2.09"}, "loewdin_charges_e": {"Si55": 0.24, "H79": -0.14, "Al81": 0.97, "Cl82": -0.3, "mean of all atoms": 0.04}, "gap_eV": {"r²SCAN+rVV10": 1.66, "HSE06-D3(BJ)": 2.1}, "dipole_e_Å": -0.43, "other_bonds_since_the_reactants": "H79–Al81 formed"}, {"state": "the saddle", "is": "a saddle", "energy_eV": 0.77, "lengths_Å": {"H79–Cl82": 1.43, "Al81–Si55": 2.49, "Si55–H79": 2.14, "Al81–Cl82": 2.39}, "angles_deg": {"Si55–H79–Cl82": 157, "Al81–Cl82–H79": 59, "H79–Si55–Al81": 52, "Cl82–Al81–Si55": 92}, "imaginary_wavenumber_per_cm": 443, "stiff_vibrations_per_cm": [1445, 2171], "bonded_neighbours_Å": {"Si55": "Si42 2.37, Si47 2.38, Si54 2.41, Al81 2.49", "H79": "Cl82 1.43", "Al81": "Cl83 2.09, Cl84 2.10, Cl82 2.39, Si55 2.49", "Cl82": "H79 1.43, Al81 2.39"}, "loewdin_charges_e": {"Si55": -0.16, "H79": 0.21, "Al81": 0.81, "Cl82": -0.09, "mean of all atoms": 0.04}, "gap_eV": {"r²SCAN+rVV10": 1.69, "HSE06-D3(BJ)": 2.12}, "dipole_e_Å": -0.2}, {"state": "the path's end", "is": "a minimum", "energy_eV": 0.41, "lengths_Å": {"H79–Cl82": 1.34, "Al81–Si55": 2.43, "Si55–H79": 3.68, "Al81–Cl82": 2.48}, "stiff_vibrations_per_cm": [2164, 2179], "bonded_neighbours_Å": {"Si55": "Si42 2.36, Si47 2.36, Si54 2.41, Al81 2.43", "H79": "Cl82 1.34", "Al81": "Cl83 2.10, Cl84 2.11, Cl82 2.48, Si55 2.43", "Cl82": "H79 1.34, Al81 2.48"}, "loewdin_charges_e": {"Si55": -0.14, "H79": 0.25, "Al81": 0.75, "Cl82": -0.01, "mean of all atoms": 0.04}, "gap_eV": {"r²SCAN+rVV10": 1.68, "HSE06-D3(BJ)": 2.11}, "dipole_e_Å": -0.29}, {"state": "the surface after the step", "is": "a minimum", "lengths_Å": {"Al81–Si55": 2.41}, "stiff_vibrations_per_cm": [2156], "bonded_neighbours_Å": {"Si55": "Si42 2.36, Si47 2.36, Si54 2.41, Al81 2.41", "Al81": "Cl83 2.09, Cl84 2.09, Si55 2.41"}, "loewdin_charges_e": {"Si55": -0.14, "Al81": 0.81, "mean of all atoms": 0.04}, "gap_eV": {"r²SCAN+rVV10": 1.69, "HSE06-D3(BJ)": 2.12}, "band_edges_from_the_vacuum_eV": {"r²SCAN+rVV10": {"highest_filled": -5.6, "lowest_empty": -3.91}, "HSE06-D3(BJ)": {"highest_filled": -5.87, "lowest_empty": -3.74}}, "dipole_e_Å": -0.19}, {"state": "the leaving gas", "is": "a molecule of HCl", "lengths_Å": {"H79–Cl82": 1.28}, "stiff_vibrations_per_cm": [2972], "bonded_neighbours_Å": {"H79": "Cl82 1.28", "Cl82": "H79 1.28"}, "loewdin_charges_e": {"H79": 0.28, "Cl82": -0.19, "mean of all atoms": 0.05}, "homo_lumo_gap_eV": {"r²SCAN+rVV10": 7.77, "HSE06-D3(BJ)": 8.29}}]}, "structures": {"about": "Positions in Å of the reacting groups and the atoms that hold them, with the vacuum along +z. The slab is periodic in its plane, so two bonded atoms may be printed a cell apart. The minima and saddles are r²SCAN+rVV10's.", "the path's start": "Si42 6.83 9.42 13.75; Si47 9.61 12.18 13.69; Si54 10.41 8.64 14.94; Si55 8.71 10.33 14.82; H79 8.45 10.86 16.24; Al81 7.54 10.47 17.76; Cl82 8.53 11.91 18.90; Cl83 8.03 8.45 18.03; Cl84 5.57 10.89 17.14", "the saddle": "Si42 6.87 9.43 13.71; Si47 9.59 12.16 13.73; Si54 10.37 8.66 14.95; Si55 8.65 10.35 14.96; H79 8.75 11.94 16.39; Al81 7.53 10.48 17.17; Cl82 8.50 12.62 17.63; Cl83 8.22 9.10 18.59; Cl84 5.47 10.89 17.11", "the path's end": "Si42 6.88 9.44 13.72; Si47 9.58 12.13 13.71; Si54 10.36 8.67 14.94; Si55 8.65 10.37 14.98; H79 9.60 13.45 16.75; Al81 8.00 11.01 17.23; Cl82 8.33 13.47 17.18; Cl83 9.31 10.50 18.79; Cl84 5.92 11.04 17.64"}, "run_times": ["search for the step's paths with the learned potential PET-MAD and D3(BJ) (84 atoms): 874 s on 16 vCPUs (AMD EPYC).", "first guesses at the step's saddles with the learned potential PET-MAD and D3(BJ) (84 atoms): 139 s on 16 vCPUs (Intel Xeon).", "searches for saddles and their ends with a learned potential, and not DFT, 3 runs (84 atoms): 3 to 41 s each on one shared H100.", "turning groups about their bonds, with no energies: 1 s on 4 vCPUs (AMD EPYC).", "relaxations with a learned potential, and not DFT, 2 runs (82 to 84 atoms): 12 to 13 s each on one shared H100.", "checks of the proposed structures with the learned potential PET-MAD and D3(BJ), 2 runs (84 atoms): 28 to 61 s each on 8 vCPUs (AMD EPYC).", "r²SCAN+rVV10 relaxation in our DFT code, with the learned potential PET-MAD choosing the steps, 8 runs (80 to 84 atoms): 35 to 111 s each on 16 vCPUs (AMD EPYC, AMD EPYC 9755, Intel Xeon).", "r²SCAN+rVV10 single point in our DFT code, with a search for lower electronic states, 11 runs (80 to 84 atoms): 65 to 153 s each on 16 vCPUs (AMD EPYC, AMD EPYC 9755, Intel Xeon).", "r²SCAN+rVV10 relaxation of a molecule in our DFT code, with the learned potential PET-MAD choosing the steps, 2 runs (2 to 4 atoms): 19 to 81 s each on 8 vCPUs (AMD EPYC, Intel Xeon).", "r²SCAN+rVV10 single point of a molecule in our DFT code, with a search for lower electronic states, 2 runs (2 to 4 atoms): 19 to 29 s each on 8 vCPUs (AMD EPYC, AMD EPYC 9755).", "r²SCAN+rVV10 search for saddles and their ends in our DFT code, with the learned potential PET-MAD choosing the steps (84 atoms): 1,032 s on 16 vCPUs (Intel Xeon 6975P-C).", "search for the lowest product with the learned potential PET-MAD and D3(BJ) (84 atoms): 175 s on 16 vCPUs (AMD EPYC).", "rev-vdW-DF2 single point of a molecule in our DFT code, with a search for lower electronic states, 2 runs (2 to 4 atoms): 13 to 31 s each on 8 vCPUs (AMD EPYC, AMD EPYC 9755).", "RPBE single point of a molecule in our DFT code, with a search for lower electronic states, 2 runs (2 to 4 atoms): 10 to 16 s each on 8 vCPUs (AMD EPYC, AMD EPYC 9755).", "HSE06-D3(BJ) single point of a molecule in our DFT code, with a search for lower electronic states, 2 runs (2 to 4 atoms): 14 to 19 s each on 8 vCPUs (AMD EPYC, AMD EPYC 9755).", "ωB97M-V single point of a molecule in our DFT code, with a search for lower electronic states, 2 runs (2 to 4 atoms): 30 to 65 s each on 8 vCPUs (AMD EPYC, AMD EPYC 9755).", "rev-vdW-DF2 single point in our DFT code, with a search for lower electronic states (80 atoms): 49 s on 16 vCPUs (AMD EPYC).", "RPBE single point in our DFT code, with a search for lower electronic states (80 atoms): 26 s on 16 vCPUs (AMD EPYC).", "HSE06-D3(BJ) single point in our DFT code, with a search for lower electronic states (80 atoms): 19 s on one H200.", "ωB97M-V single point in our DFT code, with a search for lower electronic states (80 atoms): 27 s on one H200.", "rev-vdW-DF2 single points on 4 structures in our DFT code, with a search for lower electronic states (84 atoms): 159 s on 16 vCPUs (AMD EPYC).", "RPBE single points on 4 structures in our DFT code, with a search for lower electronic states (84 atoms): 250 s on 16 vCPUs (Intel Xeon).", "HSE06-D3(BJ) single points on 4 structures in our DFT code, with a search for lower electronic states (84 atoms): 1,668 s on 16 vCPUs (AMD EPYC 9755).", "ωB97M-V single points on 4 structures in our DFT code, with a search for lower electronic states (84 atoms): 6,826 s on 16 vCPUs (AMD EPYC 9755).", "r²SCAN+rVV10 force constants by finite differences in our DFT code, 5 runs (80 to 84 atoms): 212 to 839 s each on 16 vCPUs (AMD EPYC, AMD EPYC 9755, Intel Xeon, Intel Xeon 6975P-C).", "r²SCAN+rVV10 force constants by finite differences in our DFT code, 2 runs (2 to 4 atoms): 51 to 55 s each on 8 vCPUs (AMD EPYC, AMD EPYC 9755).", "single points of a molecule or a capped cluster in HSE06-D3(BJ), ωB97M-V, r²SCAN+rVV10, in a triple-zeta basis, in our DFT code, 7 runs (2 to 18 atoms): 5 to 41 s each on 8 vCPUs (AMD EPYC, Intel Xeon).", "CCSD(T) of a molecule or a capped cluster in a triple-zeta basis, with MP2 in a quadruple-zeta one, in our DFT code, 3 runs (2 to 14 atoms): 4 to 69 s each on 8 vCPUs (AMD EPYC, Intel Xeon).", "CCSD(T) of a molecule or a capped cluster in a triple-zeta basis, with MP2 in a quadruple-zeta one, in our DFT code, 4 runs (16 to 18 atoms): 88 to 106 s each on 16 vCPUs (AMD EPYC, Intel Xeon)."]}